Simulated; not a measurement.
{"series": "Short-range repulsion between B and another atom", "what_changes": "the other atom's element", "about": "These values are gathered from the members' own records, and the series may have further members that aren't given here. A pair of members is compared in the methods that have both. The methods disagree on it if two put it in opposite orders, each by more than any stated margin, and it's otherwise too close to tell if one is within that margin. Signs are counted likewise. A percentage is null where the mean size is within the margin. Agreement between methods doesn't show that they're right.", "quantities": [{"quantity": "the closest approach at 10 eV, in Å", "methods_and_checks": [{"for": ["H", "He", "Li", "Be", "B", "C", "N", "O", "F", "Ne", "Na", "Mg", "Al", "Si", "P", "S", "Cl", "Ar", "K", "Ca", "Sc", "Ti", "V", "Cr", "Mn", "Fe", "Co", "Ni", "Cu", "Zn", "Ga", "Ge", "As", "Se", "Br", "Kr", "Rb", "Sr", "Y", "Zr", "Nb", "Mo", "Rh", "Pd", "Ag", "Cd", "In", "Sn", "Sb", "Te", "I", "Xe", "Cs", "Ba", "La", "Lu", "Hf", "Ta", "W", "Re", "Os", "Ir", "Pt", "Au", "Hg", "Tl", "Pb", "Bi"], "about": "All-electron calculations in PySCF, spin-unrestricted, with scalar relativity (spin-free X2C), Gaussian nuclei, density fitting and no spin–orbit coupling. The basis is Dyall's uncontracted all-electron triple-zeta one, to which we added even-tempered diffuse functions, and d and f functions in its gaps. It has no counterpoise correction. Of the functionals, r²SCAN is the main one, and only ωB97M-V has a term for dispersion. At each distance r²SCAN searched the spins and the numbers of filled σ, π, δ and φ orbitals, in the like double-zeta basis, with real orbitals and the symmetry C2v. It moved one electron at a time, tried the neighbouring distances' configurations and orbitals, and tried opposite spins on the two atoms. The other methods ranked up to twelve of its configurations within 2 eV of its lowest, in that basis. Its own lowest few and each of theirs were then run in the triple-zeta basis, where each method gives its lowest. They all start from r²SCAN's orbitals, so they can miss a state that it puts higher or lacks, as where Hartree–Fock would part the two spins further, or slide into another of the same symmetry. No solution's stability was tested, so one may be a saddle point, and too high. For each free atom, up to eight within 2 eV were run in every method. A d-block atom was also run from every high-spin filling of its s and d orbitals, and of their hybrids. Under about 100 eV, Hartree–Fock then made a like search of its own for the pair, and gives the lower of its two results. MP2 and CCSD(T) weren't run on that search's states. The turning point of a head-on collision with that energy in the centre-of-mass frame, by interpolating each method's energies. MP2 and CCSD(T) freeze the inner shells of heavy pairs. Hartree–Fock has no correlation, so it's also tallied apart. Pairs of noble gases missed our check against 26 curves of 14 pairs, which were fitted to the scattering of fast beams between 1954 and 1974, and mostly come from one review (Leonas, Sov. Phys. Usp. 15, 266 (1973)). At the middles of those curves, from 0.4 to 78 eV, r²SCAN's closest approach is off by a mean 5.4% (the mark was 5%, the signed mean is +3.7% and the worst 13%), CCSD(T)'s by 5.4% and the ZBL formula's by 9.7%. In its changes between pairs, of a mean 0.61 Å, r²SCAN is off by 21% (the mark was a third), with the right sign in 219 of the 222 over 0.1 Å. Other pairs are unchecked."}, {"for": ["Tc"], "about": "All-electron calculations in PySCF, spin-unrestricted, with scalar relativity (spin-free X2C), Gaussian nuclei, density fitting and no spin–orbit coupling. The basis is Dyall's uncontracted all-electron triple-zeta one, to which we added even-tempered diffuse functions, and d and f functions in its gaps. It has no counterpoise correction. Of the functionals, r²SCAN is the main one, and only ωB97M-V has a term for dispersion. At each distance r²SCAN searched the spins and the numbers of filled σ, π, δ and φ orbitals, in the like double-zeta basis, with real orbitals and the symmetry C2v. It moved one electron at a time, tried the neighbouring distances' configurations and orbitals, and tried opposite spins on the two atoms. The other methods ranked up to twelve of its configurations within 2 eV of its lowest, in that basis. Its own lowest few and each of theirs were then run in the triple-zeta basis, where each method gives its lowest. They all start from r²SCAN's orbitals, so they can miss a state that it puts higher or lacks, as where Hartree–Fock would part the two spins further, or slide into another of the same symmetry. No solution's stability was tested, so one may be a saddle point, and too high. For each free atom, up to eight within 2 eV were run in every method. A d-block atom was also run from every high-spin filling of its s and d orbitals, and of their hybrids. Under about 100 eV, Hartree–Fock then made a like search of its own for the pair, and gives the lower of its two results. MP2 and CCSD(T) weren't run on that search's states. Since r²SCAN doesn't keep Tc's d⁵s², every method, with MP2 and CCSD(T), was also run under about 15 eV from the free atoms' Hartree–Fock orbitals, with Tc in that state and any spins opposed, and gives its lowest result. The turning point of a head-on collision with that energy in the centre-of-mass frame, by interpolating each method's energies. MP2 and CCSD(T) freeze the inner shells of heavy pairs. Hartree–Fock has no correlation, so it's also tallied apart. Pairs of noble gases missed our check against 26 curves of 14 pairs, which were fitted to the scattering of fast beams between 1954 and 1974, and mostly come from one review (Leonas, Sov. Phys. Usp. 15, 266 (1973)). At the middles of those curves, from 0.4 to 78 eV, r²SCAN's closest approach is off by a mean 5.4% (the mark was 5%, the signed mean is +3.7% and the worst 13%), CCSD(T)'s by 5.4% and the ZBL formula's by 9.7%. In its changes between pairs, of a mean 0.61 Å, r²SCAN is off by 21% (the mark was a third), with the right sign in 219 of the 222 over 0.1 Å. Other pairs are unchecked."}], "members": [{"member": "H", "r²SCAN": 0.615, "LDA": 0.611, "PBE0": 0.615, "ωB97M-V": 0.61, "Hartree–Fock": 0.626, "MP2": 0.614, "CCSD(T)": 0.613}, {"member": "He", "r²SCAN": 0.757, "LDA": 0.752, "PBE0": 0.761, "ωB97M-V": 0.768, "Hartree–Fock": 0.753, "MP2": 0.761, "CCSD(T)": 0.769}, {"member": "Li", "r²SCAN": 0.928, "LDA": 0.913, "PBE0": 0.933, "ωB97M-V": 0.937, "Hartree–Fock": 0.956, "MP2": 0.941, "CCSD(T)": 0.942}, {"member": "Be", "r²SCAN": 1.008, "LDA": 0.992, "PBE0": 1.009, "ωB97M-V": 1.015, "Hartree–Fock": 1.037, "MP2": 1.017, "CCSD(T)": 1.026}, {"member": "B", "r²SCAN": 0.954, "LDA": 0.936, "PBE0": 0.956, "ωB97M-V": 0.957, "Hartree–Fock": 0.97, "MP2": 0.957, "CCSD(T)": 0.968}, {"member": "C", "r²SCAN": 0.894, "LDA": 0.878, "PBE0": 0.894, "ωB97M-V": 0.896, "Hartree–Fock": 0.917, "MP2": 0.896, "CCSD(T)": 0.902}, {"member": "N", "r²SCAN": 0.853, "LDA": 0.841, "PBE0": 0.853, "ωB97M-V": 0.855, "Hartree–Fock": 0.876, "MP2": 0.856, "CCSD(T)": 0.861}, {"member": "O", "r²SCAN": 0.801, "LDA": 0.79, "PBE0": 0.802, "ωB97M-V": 0.803, "Hartree–Fock": 0.818, "MP2": 0.801, "CCSD(T)": 0.806}, {"member": "F", "r²SCAN": 0.809, "LDA": 0.797, "PBE0": 0.808, "ωB97M-V": 0.808, "Hartree–Fock": 0.821, "MP2": 0.807, "CCSD(T)": 0.811}, {"member": "Ne", "r²SCAN": 1.003, "LDA": 0.985, "PBE0": 1.003, "ωB97M-V": 1.005, "Hartree–Fock": 1.016, "MP2": 1.009, "CCSD(T)": 1.011}, {"member": "Na", "r²SCAN": 1.151, "LDA": 1.131, "PBE0": 1.156, "ωB97M-V": 1.16, "Hartree–Fock": 1.189, "MP2": 1.165, "CCSD(T)": 1.167}, {"member": "Mg", "r²SCAN": 1.246, "LDA": 1.233, "PBE0": 1.253, "ωB97M-V": 1.266, "Hartree–Fock": 1.273, "MP2": 1.26, "CCSD(T)": 1.265}, {"member": "Al", "r²SCAN": 1.22, "LDA": 1.205, "PBE0": 1.224, "ωB97M-V": 1.231, "Hartree–Fock": 1.253, "MP2": 1.231, "CCSD(T)": 1.234}, {"member": "Si", "r²SCAN": 1.174, "LDA": 1.154, "PBE0": 1.176, "ωB97M-V": 1.177, "Hartree–Fock": 1.214, "MP2": 1.178, "CCSD(T)": 1.182}, {"member": "P", "r²SCAN": 1.124, "LDA": 1.104, "PBE0": 1.124, "ωB97M-V": 1.122, "Hartree–Fock": 1.166, "MP2": 1.125, "CCSD(T)": 1.128}, {"member": "S", "r²SCAN": 1.08, "LDA": 1.067, "PBE0": 1.081, "ωB97M-V": 1.081, "Hartree–Fock": 1.103, "MP2": 1.079, "CCSD(T)": 1.085}, {"member": "Cl", "r²SCAN": 1.097, "LDA": 1.08, "PBE0": 1.096, "ωB97M-V": 1.095, "Hartree–Fock": 1.119, "MP2": 1.093, "CCSD(T)": 1.098}, {"member": "Ar", "r²SCAN": 1.238, "LDA": 1.213, "PBE0": 1.237, "ωB97M-V": 1.241, "Hartree–Fock": 1.272, "MP2": 1.243, "CCSD(T)": 1.247}, {"member": "K", "r²SCAN": 1.249, "LDA": 1.225, "PBE0": 1.254, "ωB97M-V": 1.262, "Hartree–Fock": 1.316, "MP2": 1.271, "CCSD(T)": 1.277}, {"member": "Ca", "r²SCAN": 1.218, "LDA": 1.194, "PBE0": 1.23, "ωB97M-V": 1.241, "Hartree–Fock": 1.326, "MP2": 1.257, "CCSD(T)": 1.267}, {"member": "Sc", "r²SCAN": 1.127, "LDA": 1.096, "PBE0": 1.131, "ωB97M-V": 1.134, "Hartree–Fock": 1.218, "MP2": 1.139, "CCSD(T)": 1.153}, {"member": "Ti", "r²SCAN": 1.103, "LDA": 1.069, "PBE0": 1.102, "ωB97M-V": 1.106, "Hartree–Fock": 1.188, "MP2": 1.102, "CCSD(T)": 1.119}, {"member": "V", "r²SCAN": 1.091, "LDA": 1.063, "PBE0": 1.093, "ωB97M-V": 1.092, "Hartree–Fock": 1.178, "MP2": 1.084, "CCSD(T)": 1.102}, {"member": "Cr", "r²SCAN": 1.098, "LDA": 1.067, "PBE0": 1.101, "ωB97M-V": 1.098, "Hartree–Fock": 1.196, "MP2": 1.092, "CCSD(T)": 1.106}, {"member": "Mn", "r²SCAN": 1.08, "LDA": 1.045, "PBE0": 1.086, "ωB97M-V": 1.089, "Hartree–Fock": 1.218, "MP2": 1.078, "CCSD(T)": 1.103}, {"member": "Fe", "r²SCAN": 1.049, "LDA": 1.018, "PBE0": 1.057, "ωB97M-V": 1.058, "Hartree–Fock": 1.158, "MP2": 1.031, "CCSD(T)": 1.066}, {"member": "Co", "r²SCAN": 1.035, "LDA": 1.001, "PBE0": 1.042, "ωB97M-V": 1.043, "Hartree–Fock": 1.15, "MP2": 1.004, "CCSD(T)": 1.046}, {"member": "Ni", "r²SCAN": 1.038, "LDA": 1.015, "PBE0": 1.044, "ωB97M-V": 1.047, "Hartree–Fock": 1.146, "MP2": 1.022, "CCSD(T)": 1.046}, {"member": "Cu", "r²SCAN": 1.107, "LDA": 1.095, "PBE0": 1.119, "ωB97M-V": 1.121, "Hartree–Fock": 1.161, "MP2": 1.116, "CCSD(T)": 1.124}, {"member": "Zn", "r²SCAN": 1.206, "LDA": 1.196, "PBE0": 1.219, "ωB97M-V": 1.229, "Hartree–Fock": 1.25, "MP2": 1.218, "CCSD(T)": 1.232}, {"member": "Ga", "r²SCAN": 1.223, "LDA": 1.204, "PBE0": 1.231, "ωB97M-V": 1.237, "Hartree–Fock": 1.267, "MP2": 1.232, "CCSD(T)": 1.237}, {"member": "Ge", "r²SCAN": 1.213, "LDA": 1.192, "PBE0": 1.219, "ωB97M-V": 1.223, "Hartree–Fock": 1.262, "MP2": 1.219, "CCSD(T)": 1.223}, {"member": "As", "r²SCAN": 1.191, "LDA": 1.168, "PBE0": 1.194, "ωB97M-V": 1.195, "Hartree–Fock": 1.246, "MP2": 1.193, "CCSD(T)": 1.197}, {"member": "Se", "r²SCAN": 1.17, "LDA": 1.155, "PBE0": 1.172, "ωB97M-V": 1.175, "Hartree–Fock": 1.2, "MP2": 1.17, "CCSD(T)": 1.178}, {"member": "Br", "r²SCAN": 1.205, "LDA": 1.186, "PBE0": 1.205, "ωB97M-V": 1.205, "Hartree–Fock": 1.233, "MP2": 1.2, "CCSD(T)": 1.207}, {"member": "Kr", "r²SCAN": 1.355, "LDA": 1.329, "PBE0": 1.354, "ωB97M-V": 1.359, "Hartree–Fock": 1.386, "MP2": 1.358, "CCSD(T)": 1.364}, {"member": "Rb", "r²SCAN": 1.363, "LDA": 1.341, "PBE0": 1.366, "ωB97M-V": 1.374, "Hartree–Fock": 1.421, "MP2": 1.378, "CCSD(T)": 1.385}, {"member": "Sr", "r²SCAN": 1.346, "LDA": 1.327, "PBE0": 1.353, "ωB97M-V": 1.368, "Hartree–Fock": 1.429, "MP2": 1.374, "CCSD(T)": 1.384}, {"member": "Y", "r²SCAN": 1.263, "LDA": 1.236, "PBE0": 1.262, "ωB97M-V": 1.267, "Hartree–Fock": 1.327, "MP2": 1.269, "CCSD(T)": 1.281}, {"member": "Zr", "r²SCAN": 1.229, "LDA": 1.2, "PBE0": 1.224, "ωB97M-V": 1.227, "Hartree–Fock": 1.28, "MP2": 1.228, "CCSD(T)": 1.239}, {"member": "Nb", "r²SCAN": 1.211, "LDA": 1.187, "PBE0": 1.21, "ωB97M-V": 1.207, "Hartree–Fock": 1.265, "MP2": 1.207, "CCSD(T)": 1.214}, {"member": "Mo", "r²SCAN": 1.207, "LDA": 1.179, "PBE0": 1.205, "ωB97M-V": 1.198, "Hartree–Fock": 1.268, "MP2": 1.202, "CCSD(T)": 1.209}, {"member": "Tc", "r²SCAN": 1.164, "LDA": 1.139, "PBE0": 1.161, "ωB97M-V": 1.161, "Hartree–Fock": 1.219, "MP2": 1.162, "CCSD(T)": 1.173}, {"member": "Rh", "r²SCAN": 1.12, "LDA": 1.099, "PBE0": 1.121, "ωB97M-V": 1.118, "Hartree–Fock": 1.163, "MP2": 1.11, "CCSD(T)": 1.123}, {"member": "Pd", "r²SCAN": 1.145, "LDA": 1.132, "PBE0": 1.151, "ωB97M-V": 1.156, "Hartree–Fock": 1.173, "MP2": 1.148, "CCSD(T)": 1.153}, {"member": "Ag", "r²SCAN": 1.233, "LDA": 1.209, "PBE0": 1.239, "ωB97M-V": 1.238, "Hartree–Fock": 1.281, "MP2": 1.225, "CCSD(T)": 1.235}, {"member": "Cd", "r²SCAN": 1.334, "LDA": 1.319, "PBE0": 1.344, "ωB97M-V": 1.353, "Hartree–Fock": 1.374, "MP2": 1.341, "CCSD(T)": 1.355}, {"member": "In", "r²SCAN": 1.342, "LDA": 1.32, "PBE0": 1.348, "ωB97M-V": 1.354, "Hartree–Fock": 1.393, "MP2": 1.343, "CCSD(T)": 1.353}, {"member": "Sn", "r²SCAN": 1.342, "LDA": 1.316, "PBE0": 1.345, "ωB97M-V": 1.35, "Hartree–Fock": 1.398, "MP2": 1.341, "CCSD(T)": 1.348}, {"member": "Sb", "r²SCAN": 1.33, "LDA": 1.3, "PBE0": 1.33, "ωB97M-V": 1.333, "Hartree–Fock": 1.391, "MP2": 1.325, "CCSD(T)": 1.332}, {"member": "Te", "r²SCAN": 1.321, "LDA": 1.3, "PBE0": 1.321, "ωB97M-V": 1.326, "Hartree–Fock": 1.357, "MP2": 1.317, "CCSD(T)": 1.326}, {"member": "I", "r²SCAN": 1.364, "LDA": 1.34, "PBE0": 1.362, "ωB97M-V": 1.363, "Hartree–Fock": 1.4, "MP2": 1.354, "CCSD(T)": 1.363}, {"member": "Xe", "r²SCAN": 1.485, "LDA": 1.466, "PBE0": 1.489, "ωB97M-V": 1.498, "Hartree–Fock": 1.514, "MP2": 1.493, "CCSD(T)": 1.5}, {"member": "Cs", "r²SCAN": 1.468, "LDA": 1.447, "PBE0": 1.471, "ωB97M-V": 1.48, "Hartree–Fock": 1.527, "MP2": 1.481, "CCSD(T)": 1.487}, {"member": "Ba", "r²SCAN": 1.419, "LDA": 1.401, "PBE0": 1.426, "ωB97M-V": 1.438, "Hartree–Fock": 1.493, "MP2": 1.446, "CCSD(T)": 1.451}, {"member": "La", "r²SCAN": 1.327, "LDA": 1.297, "PBE0": 1.329, "ωB97M-V": 1.33, "Hartree–Fock": 1.404, "MP2": 1.343, "CCSD(T)": 1.352}, {"member": "Lu", "r²SCAN": 1.27, "LDA": 1.246, "PBE0": 1.278, "ωB97M-V": 1.283, "Hartree–Fock": 1.347, "MP2": 1.27, "CCSD(T)": 1.292}, {"member": "Hf", "r²SCAN": 1.255, "LDA": 1.231, "PBE0": 1.258, "ωB97M-V": 1.263, "Hartree–Fock": 1.314, "MP2": 1.262, "CCSD(T)": 1.278}, {"member": "Ta", "r²SCAN": 1.243, "LDA": 1.221, "PBE0": 1.246, "ωB97M-V": 1.25, "Hartree–Fock": 1.296, "MP2": 1.242, "CCSD(T)": 1.256}, {"member": "W", "r²SCAN": 1.243, "LDA": 1.216, "PBE0": 1.244, "ωB97M-V": 1.239, "Hartree–Fock": 1.31, "MP2": 1.238, "CCSD(T)": 1.248}, {"member": "Re", "r²SCAN": 1.221, "LDA": 1.199, "PBE0": 1.223, "ωB97M-V": 1.228, "Hartree–Fock": 1.282, "MP2": 1.223, "CCSD(T)": 1.236}, {"member": "Os", "r²SCAN": 1.195, "LDA": 1.174, "PBE0": 1.196, "ωB97M-V": 1.199, "Hartree–Fock": 1.243, "MP2": 1.192, "CCSD(T)": 1.205}, {"member": "Ir", "r²SCAN": 1.176, "LDA": 1.153, "PBE0": 1.176, "ωB97M-V": 1.177, "Hartree–Fock": 1.22, "MP2": 1.166, "CCSD(T)": 1.182}, {"member": "Pt", "r²SCAN": 1.179, "LDA": 1.163, "PBE0": 1.183, "ωB97M-V": 1.185, "Hartree–Fock": 1.213, "MP2": 1.175, "CCSD(T)": 1.185}, {"member": "Au", "r²SCAN": 1.236, "LDA": 1.218, "PBE0": 1.241, "ωB97M-V": 1.243, "Hartree–Fock": 1.28, "MP2": 1.231, "CCSD(T)": 1.241}, {"member": "Hg", "r²SCAN": 1.353, "LDA": 1.331, "PBE0": 1.358, "ωB97M-V": 1.361, "Hartree–Fock": 1.398, "MP2": 1.359, "CCSD(T)": 1.369}, {"member": "Tl", "r²SCAN": 1.364, "LDA": 1.343, "PBE0": 1.369, "ωB97M-V": 1.375, "Hartree–Fock": 1.415, "MP2": 1.373, "CCSD(T)": 1.378}, {"member": "Pb", "r²SCAN": 1.375, "LDA": 1.349, "PBE0": 1.378, "ωB97M-V": 1.382, "Hartree–Fock": 1.434, "MP2": 1.372, "CCSD(T)": 1.382}, {"member": "Bi", "r²SCAN": 1.374, "LDA": 1.342, "PBE0": 1.373, "ωB97M-V": 1.376, "Hartree–Fock": 1.439, "MP2": 1.366, "CCSD(T)": 1.376}], "agreement": {"margin": 0.005, "all methods but Hartree–Fock": {"on_each_member's_sign": {"agree": 69, "disagree": 0}, "on_each_pair's_order": {"agree": 2203, "disagree": 30, "too_close_to_tell": 113}}, "all methods": {"on_each_member's_sign": {"agree": 69, "disagree": 0}, "on_each_pair's_order": {"agree": 2132, "disagree": 102, "too_close_to_tell": 112}}, "LDA against r²SCAN": {"on_each_member's_sign": {"agree": 69, "disagree": 0}, "on_each_pair's_order": {"agree": 2262, "disagree": 1, "too_close_to_tell": 83}, "mean_difference": -0.0212, "mean_absolute_difference_as_percent_of_the_mean_size": 1.8, "mean_absolute_difference_in_changes_between_members_as_percent_of_their_mean_size": 4.1}, "PBE0 against r²SCAN": {"on_each_member's_sign": {"agree": 69, "disagree": 0}, "on_each_pair's_order": {"agree": 2270, "disagree": 2, "too_close_to_tell": 74}, "mean_difference": 0.003, "mean_absolute_difference_as_percent_of_the_mean_size": 0.3, "mean_absolute_difference_in_changes_between_members_as_percent_of_their_mean_size": 2.2}, "ωB97M-V against r²SCAN": {"on_each_member's_sign": {"agree": 69, "disagree": 0}, "on_each_pair's_order": {"agree": 2253, "disagree": 5, "too_close_to_tell": 88}, "mean_difference": 0.00629, "mean_absolute_difference_as_percent_of_the_mean_size": 0.6, "mean_absolute_difference_in_changes_between_members_as_percent_of_their_mean_size": 4.2}, "MP2 against r²SCAN": {"on_each_member's_sign": {"agree": 69, "disagree": 0}, "on_each_pair's_order": {"agree": 2246, "disagree": 18, "too_close_to_tell": 82}, "mean_difference": 0.00243, "mean_absolute_difference_as_percent_of_the_mean_size": 0.7, "mean_absolute_difference_in_changes_between_members_as_percent_of_their_mean_size": 6.2}, "CCSD(T) against r²SCAN": {"on_each_member's_sign": {"agree": 69, "disagree": 0}, "on_each_pair's_order": {"agree": 2244, "disagree": 15, "too_close_to_tell": 87}, "mean_difference": 0.0123, "mean_absolute_difference_as_percent_of_the_mean_size": 1.0, "mean_absolute_difference_in_changes_between_members_as_percent_of_their_mean_size": 5.4}, "Hartree–Fock against r²SCAN": {"on_each_member's_sign": {"agree": 69, "disagree": 0}, "on_each_pair's_order": {"agree": 2190, "disagree": 67, "too_close_to_tell": 89}, "mean_difference": 0.0513, "mean_absolute_difference_as_percent_of_the_mean_size": 4.4, "mean_absolute_difference_in_changes_between_members_as_percent_of_their_mean_size": 16.4}}}, {"quantity": "the closest approach at 100 eV, in Å", "methods_and_checks": [{"for": ["H", "He", "Li", "Be", "B", "C", "N", "O", "F", "Ne", "Na", "Mg", "Al", "Si", "P", "S", "Cl", "Ar", "K", "Ca", "Sc", "Ti", "V", "Cr", "Mn", "Fe", "Co", "Ni", "Cu", "Zn", "Ga", "Ge", "As", "Se", "Br", "Kr", "Rb", "Sr", "Y", "Zr", "Nb", "Mo", "Rh", "Pd", "Ag", "Cd", "In", "Sn", "Sb", "Te", "I", "Xe", "Cs", "Ba", "La", "Lu", "Hf", "Ta", "W", "Re", "Os", "Ir", "Pt", "Au", "Hg", "Tl", "Pb", "Bi"], "about": "All-electron calculations in PySCF, spin-unrestricted, with scalar relativity (spin-free X2C), Gaussian nuclei, density fitting and no spin–orbit coupling. The basis is Dyall's uncontracted all-electron triple-zeta one, to which we added even-tempered diffuse functions, and d and f functions in its gaps. It has no counterpoise correction. Of the functionals, r²SCAN is the main one, and only ωB97M-V has a term for dispersion. At each distance r²SCAN searched the spins and the numbers of filled σ, π, δ and φ orbitals, in the like double-zeta basis, with real orbitals and the symmetry C2v. It moved one electron at a time, tried the neighbouring distances' configurations and orbitals, and tried opposite spins on the two atoms. The other methods ranked up to twelve of its configurations within 2 eV of its lowest, in that basis. Its own lowest few and each of theirs were then run in the triple-zeta basis, where each method gives its lowest. They all start from r²SCAN's orbitals, so they can miss a state that it puts higher or lacks, as where Hartree–Fock would part the two spins further, or slide into another of the same symmetry. No solution's stability was tested, so one may be a saddle point, and too high. For each free atom, up to eight within 2 eV were run in every method. A d-block atom was also run from every high-spin filling of its s and d orbitals, and of their hybrids. Under about 100 eV, Hartree–Fock then made a like search of its own for the pair, and gives the lower of its two results. MP2 and CCSD(T) weren't run on that search's states. The turning point of a head-on collision with that energy in the centre-of-mass frame, by interpolating each method's energies. MP2 and CCSD(T) freeze the inner shells of heavy pairs. Hartree–Fock has no correlation, so it's also tallied apart. Pairs of noble gases missed our check against 26 curves of 14 pairs, which were fitted to the scattering of fast beams between 1954 and 1974, and mostly come from one review (Leonas, Sov. Phys. Usp. 15, 266 (1973)). At the middles of those curves, from 0.4 to 78 eV, r²SCAN's closest approach is off by a mean 5.4% (the mark was 5%, the signed mean is +3.7% and the worst 13%), CCSD(T)'s by 5.4% and the ZBL formula's by 9.7%. In its changes between pairs, of a mean 0.61 Å, r²SCAN is off by 21% (the mark was a third), with the right sign in 219 of the 222 over 0.1 Å. Other pairs are unchecked."}, {"for": ["Tc"], "about": "All-electron calculations in PySCF, spin-unrestricted, with scalar relativity (spin-free X2C), Gaussian nuclei, density fitting and no spin–orbit coupling. The basis is Dyall's uncontracted all-electron triple-zeta one, to which we added even-tempered diffuse functions, and d and f functions in its gaps. It has no counterpoise correction. Of the functionals, r²SCAN is the main one, and only ωB97M-V has a term for dispersion. At each distance r²SCAN searched the spins and the numbers of filled σ, π, δ and φ orbitals, in the like double-zeta basis, with real orbitals and the symmetry C2v. It moved one electron at a time, tried the neighbouring distances' configurations and orbitals, and tried opposite spins on the two atoms. The other methods ranked up to twelve of its configurations within 2 eV of its lowest, in that basis. Its own lowest few and each of theirs were then run in the triple-zeta basis, where each method gives its lowest. They all start from r²SCAN's orbitals, so they can miss a state that it puts higher or lacks, as where Hartree–Fock would part the two spins further, or slide into another of the same symmetry. No solution's stability was tested, so one may be a saddle point, and too high. For each free atom, up to eight within 2 eV were run in every method. A d-block atom was also run from every high-spin filling of its s and d orbitals, and of their hybrids. Under about 100 eV, Hartree–Fock then made a like search of its own for the pair, and gives the lower of its two results. MP2 and CCSD(T) weren't run on that search's states. Since r²SCAN doesn't keep Tc's d⁵s², every method, with MP2 and CCSD(T), was also run under about 15 eV from the free atoms' Hartree–Fock orbitals, with Tc in that state and any spins opposed, and gives its lowest result. The turning point of a head-on collision with that energy in the centre-of-mass frame, by interpolating each method's energies. MP2 and CCSD(T) freeze the inner shells of heavy pairs. Hartree–Fock has no correlation, so it's also tallied apart. Pairs of noble gases missed our check against 26 curves of 14 pairs, which were fitted to the scattering of fast beams between 1954 and 1974, and mostly come from one review (Leonas, Sov. Phys. Usp. 15, 266 (1973)). At the middles of those curves, from 0.4 to 78 eV, r²SCAN's closest approach is off by a mean 5.4% (the mark was 5%, the signed mean is +3.7% and the worst 13%), CCSD(T)'s by 5.4% and the ZBL formula's by 9.7%. In its changes between pairs, of a mean 0.61 Å, r²SCAN is off by 21% (the mark was a third), with the right sign in 219 of the 222 over 0.1 Å. Other pairs are unchecked."}], "members": [{"member": "H", "r²SCAN": 0.267, "LDA": 0.266, "PBE0": 0.267, "ωB97M-V": 0.266, "Hartree–Fock": 0.269, "MP2": 0.267, "CCSD(T)": 0.267}, {"member": "He", "r²SCAN": 0.364, "LDA": 0.363, "PBE0": 0.364, "ωB97M-V": 0.364, "Hartree–Fock": 0.365, "MP2": 0.365, "CCSD(T)": 0.365}, {"member": "Li", "r²SCAN": 0.412, "LDA": 0.41, "PBE0": 0.412, "ωB97M-V": 0.412, "Hartree–Fock": 0.414, "MP2": 0.412, "CCSD(T)": 0.413}, {"member": "Be", "r²SCAN": 0.446, "LDA": 0.443, "PBE0": 0.447, "ωB97M-V": 0.447, "Hartree–Fock": 0.45, "MP2": 0.447, "CCSD(T)": 0.448}, {"member": "B", "r²SCAN": 0.466, "LDA": 0.461, "PBE0": 0.466, "ωB97M-V": 0.466, "Hartree–Fock": 0.471, "MP2": 0.467, "CCSD(T)": 0.468}, {"member": "C", "r²SCAN": 0.491, "LDA": 0.487, "PBE0": 0.492, "ωB97M-V": 0.492, "Hartree–Fock": 0.497, "MP2": 0.492, "CCSD(T)": 0.494}, {"member": "N", "r²SCAN": 0.52, "LDA": 0.516, "PBE0": 0.52, "ωB97M-V": 0.52, "Hartree–Fock": 0.526, "MP2": 0.521, "CCSD(T)": 0.522}, {"member": "O", "r²SCAN": 0.539, "LDA": 0.535, "PBE0": 0.539, "ωB97M-V": 0.539, "Hartree–Fock": 0.544, "MP2": 0.539, "CCSD(T)": 0.54}, {"member": "F", "r²SCAN": 0.548, "LDA": 0.545, "PBE0": 0.548, "ωB97M-V": 0.548, "Hartree–Fock": 0.552, "MP2": 0.548, "CCSD(T)": 0.549}, {"member": "Ne", "r²SCAN": 0.578, "LDA": 0.575, "PBE0": 0.577, "ωB97M-V": 0.578, "Hartree–Fock": 0.578, "MP2": 0.578, "CCSD(T)": 0.578}, {"member": "Na", "r²SCAN": 0.603, "LDA": 0.599, "PBE0": 0.602, "ωB97M-V": 0.603, "Hartree–Fock": 0.605, "MP2": 0.603, "CCSD(T)": 0.603}, {"member": "Mg", "r²SCAN": 0.624, "LDA": 0.622, "PBE0": 0.625, "ωB97M-V": 0.626, "Hartree–Fock": 0.627, "MP2": 0.625, "CCSD(T)": 0.626}, {"member": "Al", "r²SCAN": 0.639, "LDA": 0.636, "PBE0": 0.64, "ωB97M-V": 0.64, "Hartree–Fock": 0.643, "MP2": 0.64, "CCSD(T)": 0.641}, {"member": "Si", "r²SCAN": 0.647, "LDA": 0.643, "PBE0": 0.647, "ωB97M-V": 0.647, "Hartree–Fock": 0.652, "MP2": 0.647, "CCSD(T)": 0.648}, {"member": "P", "r²SCAN": 0.657, "LDA": 0.651, "PBE0": 0.657, "ωB97M-V": 0.656, "Hartree–Fock": 0.663, "MP2": 0.657, "CCSD(T)": 0.658}, {"member": "S", "r²SCAN": 0.679, "LDA": 0.673, "PBE0": 0.679, "ωB97M-V": 0.679, "Hartree–Fock": 0.685, "MP2": 0.679, "CCSD(T)": 0.68}, {"member": "Cl", "r²SCAN": 0.704, "LDA": 0.699, "PBE0": 0.704, "ωB97M-V": 0.705, "Hartree–Fock": 0.709, "MP2": 0.704, "CCSD(T)": 0.705}, {"member": "Ar", "r²SCAN": 0.731, "LDA": 0.726, "PBE0": 0.731, "ωB97M-V": 0.732, "Hartree–Fock": 0.736, "MP2": 0.732, "CCSD(T)": 0.733}, {"member": "K", "r²SCAN": 0.731, "LDA": 0.726, "PBE0": 0.731, "ωB97M-V": 0.732, "Hartree–Fock": 0.739, "MP2": 0.733, "CCSD(T)": 0.734}, {"member": "Ca", "r²SCAN": 0.723, "LDA": 0.719, "PBE0": 0.724, "ωB97M-V": 0.725, "Hartree–Fock": 0.732, "MP2": 0.726, "CCSD(T)": 0.727}, {"member": "Sc", "r²SCAN": 0.706, "LDA": 0.701, "PBE0": 0.706, "ωB97M-V": 0.707, "Hartree–Fock": 0.715, "MP2": 0.708, "CCSD(T)": 0.709}, {"member": "Ti", "r²SCAN": 0.699, "LDA": 0.693, "PBE0": 0.699, "ωB97M-V": 0.699, "Hartree–Fock": 0.706, "MP2": 0.699, "CCSD(T)": 0.701}, {"member": "V", "r²SCAN": 0.692, "LDA": 0.686, "PBE0": 0.692, "ωB97M-V": 0.692, "Hartree–Fock": 0.699, "MP2": 0.692, "CCSD(T)": 0.694}, {"member": "Cr", "r²SCAN": 0.688, "LDA": 0.683, "PBE0": 0.688, "ωB97M-V": 0.688, "Hartree–Fock": 0.695, "MP2": 0.688, "CCSD(T)": 0.689}, {"member": "Mn", "r²SCAN": 0.683, "LDA": 0.677, "PBE0": 0.684, "ωB97M-V": 0.685, "Hartree–Fock": 0.694, "MP2": 0.683, "CCSD(T)": 0.686}, {"member": "Fe", "r²SCAN": 0.676, "LDA": 0.67, "PBE0": 0.676, "ωB97M-V": 0.677, "Hartree–Fock": 0.687, "MP2": 0.675, "CCSD(T)": 0.678}, {"member": "Co", "r²SCAN": 0.674, "LDA": 0.669, "PBE0": 0.675, "ωB97M-V": 0.676, "Hartree–Fock": 0.684, "MP2": 0.674, "CCSD(T)": 0.676}, {"member": "Ni", "r²SCAN": 0.677, "LDA": 0.672, "PBE0": 0.677, "ωB97M-V": 0.678, "Hartree–Fock": 0.683, "MP2": 0.676, "CCSD(T)": 0.678}, {"member": "Cu", "r²SCAN": 0.687, "LDA": 0.684, "PBE0": 0.687, "ωB97M-V": 0.688, "Hartree–Fock": 0.688, "MP2": 0.689, "CCSD(T)": 0.688}, {"member": "Zn", "r²SCAN": 0.704, "LDA": 0.702, "PBE0": 0.705, "ωB97M-V": 0.706, "Hartree–Fock": 0.705, "MP2": 0.705, "CCSD(T)": 0.705}, {"member": "Ga", "r²SCAN": 0.717, "LDA": 0.714, "PBE0": 0.718, "ωB97M-V": 0.719, "Hartree–Fock": 0.721, "MP2": 0.718, "CCSD(T)": 0.718}, {"member": "Ge", "r²SCAN": 0.726, "LDA": 0.722, "PBE0": 0.727, "ωB97M-V": 0.727, "Hartree–Fock": 0.732, "MP2": 0.726, "CCSD(T)": 0.727}, {"member": "As", "r²SCAN": 0.735, "LDA": 0.73, "PBE0": 0.736, "ωB97M-V": 0.736, "Hartree–Fock": 0.742, "MP2": 0.735, "CCSD(T)": 0.736}, {"member": "Se", "r²SCAN": 0.755, "LDA": 0.751, "PBE0": 0.756, "ωB97M-V": 0.756, "Hartree–Fock": 0.762, "MP2": 0.755, "CCSD(T)": 0.757}, {"member": "Br", "r²SCAN": 0.78, "LDA": 0.775, "PBE0": 0.78, "ωB97M-V": 0.781, "Hartree–Fock": 0.787, "MP2": 0.779, "CCSD(T)": 0.781}, {"member": "Kr", "r²SCAN": 0.81, "LDA": 0.805, "PBE0": 0.81, "ωB97M-V": 0.811, "Hartree–Fock": 0.817, "MP2": 0.81, "CCSD(T)": 0.812}, {"member": "Rb", "r²SCAN": 0.817, "LDA": 0.811, "PBE0": 0.817, "ωB97M-V": 0.818, "Hartree–Fock": 0.824, "MP2": 0.818, "CCSD(T)": 0.819}, {"member": "Sr", "r²SCAN": 0.815, "LDA": 0.81, "PBE0": 0.815, "ωB97M-V": 0.816, "Hartree–Fock": 0.823, "MP2": 0.817, "CCSD(T)": 0.818}, {"member": "Y", "r²SCAN": 0.802, "LDA": 0.797, "PBE0": 0.802, "ωB97M-V": 0.803, "Hartree–Fock": 0.81, "MP2": 0.803, "CCSD(T)": 0.804}, {"member": "Zr", "r²SCAN": 0.797, "LDA": 0.791, "PBE0": 0.796, "ωB97M-V": 0.797, "Hartree–Fock": 0.803, "MP2": 0.797, "CCSD(T)": 0.799}, {"member": "Nb", "r²SCAN": 0.792, "LDA": 0.786, "PBE0": 0.792, "ωB97M-V": 0.792, "Hartree–Fock": 0.8, "MP2": 0.792, "CCSD(T)": 0.793}, {"member": "Mo", "r²SCAN": 0.791, "LDA": 0.784, "PBE0": 0.79, "ωB97M-V": 0.79, "Hartree–Fock": 0.798, "MP2": 0.79, "CCSD(T)": 0.792}, {"member": "Tc", "r²SCAN": 0.784, "LDA": 0.778, "PBE0": 0.783, "ωB97M-V": 0.784, "Hartree–Fock": 0.793, "MP2": 0.784, "CCSD(T)": 0.786}, {"member": "Rh", "r²SCAN": 0.781, "LDA": 0.776, "PBE0": 0.781, "ωB97M-V": 0.782, "Hartree–Fock": 0.787, "MP2": 0.781, "CCSD(T)": 0.783}, {"member": "Pd", "r²SCAN": 0.786, "LDA": 0.782, "PBE0": 0.786, "ωB97M-V": 0.787, "Hartree–Fock": 0.789, "MP2": 0.786, "CCSD(T)": 0.787}, {"member": "Ag", "r²SCAN": 0.796, "LDA": 0.792, "PBE0": 0.796, "ωB97M-V": 0.797, "Hartree–Fock": 0.8, "MP2": 0.796, "CCSD(T)": 0.797}, {"member": "Cd", "r²SCAN": 0.812, "LDA": 0.808, "PBE0": 0.812, "ωB97M-V": 0.812, "Hartree–Fock": 0.814, "MP2": 0.812, "CCSD(T)": 0.812}, {"member": "In", "r²SCAN": 0.82, "LDA": 0.816, "PBE0": 0.82, "ωB97M-V": 0.821, "Hartree–Fock": 0.824, "MP2": 0.82, "CCSD(T)": 0.821}, {"member": "Sn", "r²SCAN": 0.828, "LDA": 0.823, "PBE0": 0.828, "ωB97M-V": 0.829, "Hartree–Fock": 0.834, "MP2": 0.828, "CCSD(T)": 0.829}, {"member": "Sb", "r²SCAN": 0.834, "LDA": 0.828, "PBE0": 0.834, "ωB97M-V": 0.834, "Hartree–Fock": 0.841, "MP2": 0.833, "CCSD(T)": 0.834}, {"member": "Te", "r²SCAN": 0.851, "LDA": 0.845, "PBE0": 0.851, "ωB97M-V": 0.852, "Hartree–Fock": 0.859, "MP2": 0.85, "CCSD(T)": 0.852}, {"member": "I", "r²SCAN": 0.872, "LDA": 0.866, "PBE0": 0.872, "ωB97M-V": 0.874, "Hartree–Fock": 0.88, "MP2": 0.872, "CCSD(T)": 0.874}, {"member": "Xe", "r²SCAN": 0.895, "LDA": 0.889, "PBE0": 0.895, "ωB97M-V": 0.897, "Hartree–Fock": 0.904, "MP2": 0.896, "CCSD(T)": 0.898}, {"member": "Cs", "r²SCAN": 0.897, "LDA": 0.891, "PBE0": 0.897, "ωB97M-V": 0.899, "Hartree–Fock": 0.909, "MP2": 0.9, "CCSD(T)": 0.901}, {"member": "Ba", "r²SCAN": 0.884, "LDA": 0.879, "PBE0": 0.886, "ωB97M-V": 0.888, "Hartree–Fock": 0.9, "MP2": 0.89, "CCSD(T)": 0.891}, {"member": "La", "r²SCAN": 0.864, "LDA": 0.856, "PBE0": 0.865, "ωB97M-V": 0.865, "Hartree–Fock": 0.882, "MP2": 0.868, "CCSD(T)": 0.87}, {"member": "Lu", "r²SCAN": 0.815, "LDA": 0.811, "PBE0": 0.816, "ωB97M-V": 0.817, "Hartree–Fock": 0.823, "MP2": 0.815, "CCSD(T)": 0.818}, {"member": "Hf", "r²SCAN": 0.816, "LDA": 0.812, "PBE0": 0.817, "ωB97M-V": 0.818, "Hartree–Fock": 0.823, "MP2": 0.816, "CCSD(T)": 0.818}, {"member": "Ta", "r²SCAN": 0.817, "LDA": 0.812, "PBE0": 0.817, "ωB97M-V": 0.818, "Hartree–Fock": 0.823, "MP2": 0.816, "CCSD(T)": 0.819}, {"member": "W", "r²SCAN": 0.819, "LDA": 0.814, "PBE0": 0.819, "ωB97M-V": 0.819, "Hartree–Fock": 0.826, "MP2": 0.819, "CCSD(T)": 0.82}, {"member": "Re", "r²SCAN": 0.82, "LDA": 0.814, "PBE0": 0.82, "ωB97M-V": 0.821, "Hartree–Fock": 0.828, "MP2": 0.82, "CCSD(T)": 0.822}, {"member": "Os", "r²SCAN": 0.818, "LDA": 0.812, "PBE0": 0.818, "ωB97M-V": 0.819, "Hartree–Fock": 0.825, "MP2": 0.818, "CCSD(T)": 0.82}, {"member": "Ir", "r²SCAN": 0.821, "LDA": 0.816, "PBE0": 0.821, "ωB97M-V": 0.822, "Hartree–Fock": 0.827, "MP2": 0.82, "CCSD(T)": 0.822}, {"member": "Pt", "r²SCAN": 0.827, "LDA": 0.823, "PBE0": 0.827, "ωB97M-V": 0.828, "Hartree–Fock": 0.831, "MP2": 0.826, "CCSD(T)": 0.828}, {"member": "Au", "r²SCAN": 0.838, "LDA": 0.834, "PBE0": 0.838, "ωB97M-V": 0.839, "Hartree–Fock": 0.842, "MP2": 0.838, "CCSD(T)": 0.839}, {"member": "Hg", "r²SCAN": 0.856, "LDA": 0.853, "PBE0": 0.856, "ωB97M-V": 0.857, "Hartree–Fock": 0.859, "MP2": 0.858, "CCSD(T)": 0.859}, {"member": "Tl", "r²SCAN": 0.865, "LDA": 0.861, "PBE0": 0.865, "ωB97M-V": 0.865, "Hartree–Fock": 0.869, "MP2": 0.866, "CCSD(T)": 0.867}, {"member": "Pb", "r²SCAN": 0.874, "LDA": 0.869, "PBE0": 0.874, "ωB97M-V": 0.874, "Hartree–Fock": 0.88, "MP2": 0.874, "CCSD(T)": 0.876}, {"member": "Bi", "r²SCAN": 0.881, "LDA": 0.875, "PBE0": 0.881, "ωB97M-V": 0.881, "Hartree–Fock": 0.888, "MP2": 0.881, "CCSD(T)": 0.882}], "agreement": {"margin": 0.005, "all methods but Hartree–Fock": {"on_each_member's_sign": {"agree": 69, "disagree": 0}, "on_each_pair's_order": {"agree": 2241, "disagree": 0, "too_close_to_tell": 105}}, "all methods": {"on_each_member's_sign": {"agree": 69, "disagree": 0}, "on_each_pair's_order": {"agree": 2226, "disagree": 1, "too_close_to_tell": 119}}, "LDA against r²SCAN": {"on_each_member's_sign": {"agree": 69, "disagree": 0}, "on_each_pair's_order": {"agree": 2243, "disagree": 0, "too_close_to_tell": 103}, "mean_difference": -0.00464, "mean_absolute_difference_as_percent_of_the_mean_size": 0.6, "mean_absolute_difference_in_changes_between_members_as_percent_of_their_mean_size": 1.0}, "PBE0 against r²SCAN": {"on_each_member's_sign": {"agree": 69, "disagree": 0}, "on_each_pair's_order": {"agree": 2252, "disagree": 0, "too_close_to_tell": 94}, "mean_difference": 0.000174, "mean_absolute_difference_as_percent_of_the_mean_size": 0.0, "mean_absolute_difference_in_changes_between_members_as_percent_of_their_mean_size": 0.4}, "ωB97M-V against r²SCAN": {"on_each_member's_sign": {"agree": 69, "disagree": 0}, "on_each_pair's_order": {"agree": 2250, "disagree": 0, "too_close_to_tell": 96}, "mean_difference": 0.000797, "mean_absolute_difference_as_percent_of_the_mean_size": 0.1, "mean_absolute_difference_in_changes_between_members_as_percent_of_their_mean_size": 0.6}, "MP2 against r²SCAN": {"on_each_member's_sign": {"agree": 69, "disagree": 0}, "on_each_pair's_order": {"agree": 2249, "disagree": 0, "too_close_to_tell": 97}, "mean_difference": 0.000449, "mean_absolute_difference_as_percent_of_the_mean_size": 0.1, "mean_absolute_difference_in_changes_between_members_as_percent_of_their_mean_size": 0.8}, "CCSD(T) against r²SCAN": {"on_each_member's_sign": {"agree": 69, "disagree": 0}, "on_each_pair's_order": {"agree": 2249, "disagree": 0, "too_close_to_tell": 97}, "mean_difference": 0.00175, "mean_absolute_difference_as_percent_of_the_mean_size": 0.2, "mean_absolute_difference_in_changes_between_members_as_percent_of_their_mean_size": 0.8}, "Hartree–Fock against r²SCAN": {"on_each_member's_sign": {"agree": 69, "disagree": 0}, "on_each_pair's_order": {"agree": 2235, "disagree": 0, "too_close_to_tell": 111}, "mean_difference": 0.00622, "mean_absolute_difference_as_percent_of_the_mean_size": 0.9, "mean_absolute_difference_in_changes_between_members_as_percent_of_their_mean_size": 2.3}}}, {"quantity": "the closest approach at 100 eV less the ZBL formula's, in % of that", "methods_and_checks": [{"for": ["H", "He", "Li", "Be", "B", "C", "N", "O", "F", "Ne", "Na", "Mg", "Al", "Si", "P", "S", "Cl", "Ar", "K", "Ca", "Sc", "Ti", "V", "Cr", "Mn", "Fe", "Co", "Ni", "Cu", "Zn", "Ga", "Ge", "As", "Se", "Br", "Kr", "Rb", "Sr", "Y", "Zr", "Nb", "Mo", "Rh", "Pd", "Ag", "Cd", "In", "Sn", "Sb", "Te", "I", "Xe", "Cs", "Ba", "La", "Lu", "Hf", "Ta", "W", "Re", "Os", "Ir", "Pt", "Au", "Hg", "Tl", "Pb", "Bi"], "about": "All-electron calculations in PySCF, spin-unrestricted, with scalar relativity (spin-free X2C), Gaussian nuclei, density fitting and no spin–orbit coupling. The basis is Dyall's uncontracted all-electron triple-zeta one, to which we added even-tempered diffuse functions, and d and f functions in its gaps. It has no counterpoise correction. Of the functionals, r²SCAN is the main one, and only ωB97M-V has a term for dispersion. At each distance r²SCAN searched the spins and the numbers of filled σ, π, δ and φ orbitals, in the like double-zeta basis, with real orbitals and the symmetry C2v. It moved one electron at a time, tried the neighbouring distances' configurations and orbitals, and tried opposite spins on the two atoms. The other methods ranked up to twelve of its configurations within 2 eV of its lowest, in that basis. Its own lowest few and each of theirs were then run in the triple-zeta basis, where each method gives its lowest. They all start from r²SCAN's orbitals, so they can miss a state that it puts higher or lacks, as where Hartree–Fock would part the two spins further, or slide into another of the same symmetry. No solution's stability was tested, so one may be a saddle point, and too high. For each free atom, up to eight within 2 eV were run in every method. A d-block atom was also run from every high-spin filling of its s and d orbitals, and of their hybrids. Under about 100 eV, Hartree–Fock then made a like search of its own for the pair, and gives the lower of its two results. MP2 and CCSD(T) weren't run on that search's states. The turning point of a head-on collision with that energy in the centre-of-mass frame, by interpolating each method's energies. MP2 and CCSD(T) freeze the inner shells of heavy pairs. Hartree–Fock has no correlation, so it's also tallied apart. Pairs of noble gases missed our check against 26 curves of 14 pairs, which were fitted to the scattering of fast beams between 1954 and 1974, and mostly come from one review (Leonas, Sov. Phys. Usp. 15, 266 (1973)). At the middles of those curves, from 0.4 to 78 eV, r²SCAN's closest approach is off by a mean 5.4% (the mark was 5%, the signed mean is +3.7% and the worst 13%), CCSD(T)'s by 5.4% and the ZBL formula's by 9.7%. In its changes between pairs, of a mean 0.61 Å, r²SCAN is off by 21% (the mark was a third), with the right sign in 219 of the 222 over 0.1 Å. Other pairs are unchecked."}, {"for": ["Tc"], "about": "All-electron calculations in PySCF, spin-unrestricted, with scalar relativity (spin-free X2C), Gaussian nuclei, density fitting and no spin–orbit coupling. The basis is Dyall's uncontracted all-electron triple-zeta one, to which we added even-tempered diffuse functions, and d and f functions in its gaps. It has no counterpoise correction. Of the functionals, r²SCAN is the main one, and only ωB97M-V has a term for dispersion. At each distance r²SCAN searched the spins and the numbers of filled σ, π, δ and φ orbitals, in the like double-zeta basis, with real orbitals and the symmetry C2v. It moved one electron at a time, tried the neighbouring distances' configurations and orbitals, and tried opposite spins on the two atoms. The other methods ranked up to twelve of its configurations within 2 eV of its lowest, in that basis. Its own lowest few and each of theirs were then run in the triple-zeta basis, where each method gives its lowest. They all start from r²SCAN's orbitals, so they can miss a state that it puts higher or lacks, as where Hartree–Fock would part the two spins further, or slide into another of the same symmetry. No solution's stability was tested, so one may be a saddle point, and too high. For each free atom, up to eight within 2 eV were run in every method. A d-block atom was also run from every high-spin filling of its s and d orbitals, and of their hybrids. Under about 100 eV, Hartree–Fock then made a like search of its own for the pair, and gives the lower of its two results. MP2 and CCSD(T) weren't run on that search's states. Since r²SCAN doesn't keep Tc's d⁵s², every method, with MP2 and CCSD(T), was also run under about 15 eV from the free atoms' Hartree–Fock orbitals, with Tc in that state and any spins opposed, and gives its lowest result. The turning point of a head-on collision with that energy in the centre-of-mass frame, by interpolating each method's energies. MP2 and CCSD(T) freeze the inner shells of heavy pairs. Hartree–Fock has no correlation, so it's also tallied apart. Pairs of noble gases missed our check against 26 curves of 14 pairs, which were fitted to the scattering of fast beams between 1954 and 1974, and mostly come from one review (Leonas, Sov. Phys. Usp. 15, 266 (1973)). At the middles of those curves, from 0.4 to 78 eV, r²SCAN's closest approach is off by a mean 5.4% (the mark was 5%, the signed mean is +3.7% and the worst 13%), CCSD(T)'s by 5.4% and the ZBL formula's by 9.7%. In its changes between pairs, of a mean 0.61 Å, r²SCAN is off by 21% (the mark was a third), with the right sign in 219 of the 222 over 0.1 Å. Other pairs are unchecked."}], "members": [{"member": "H", "r²SCAN": 8.3, "LDA": 7.9, "PBE0": 8.3, "ωB97M-V": 8.0, "Hartree–Fock": 9.1, "MP2": 8.4, "CCSD(T)": 8.2}, {"member": "He", "r²SCAN": 7.3, "LDA": 7.1, "PBE0": 7.4, "ωB97M-V": 7.4, "Hartree–Fock": 7.6, "MP2": 7.5, "CCSD(T)": 7.6}, {"member": "Li", "r²SCAN": 3.3, "LDA": 2.8, "PBE0": 3.4, "ωB97M-V": 3.4, "Hartree–Fock": 4.0, "MP2": 3.5, "CCSD(T)": 3.6}, {"member": "Be", "r²SCAN": 0.9, "LDA": 0.2, "PBE0": 1.0, "ωB97M-V": 1.1, "Hartree–Fock": 1.8, "MP2": 1.1, "CCSD(T)": 1.4}, {"member": "B", "r²SCAN": -2.4, "LDA": -3.3, "PBE0": -2.3, "ωB97M-V": -2.3, "Hartree–Fock": -1.3, "MP2": -2.2, "CCSD(T)": -2.0}, {"member": "C", "r²SCAN": -2.9, "LDA": -3.8, "PBE0": -2.9, "ωB97M-V": -2.8, "Hartree–Fock": -1.9, "MP2": -2.8, "CCSD(T)": -2.5}, {"member": "N", "r²SCAN": -2.0, "LDA": -2.9, "PBE0": -2.1, "ωB97M-V": -2.0, "Hartree–Fock": -0.9, "MP2": -2.0, "CCSD(T)": -1.8}, {"member": "O", "r²SCAN": -2.5, "LDA": -3.2, "PBE0": -2.5, "ωB97M-V": -2.4, "Hartree–Fock": -1.6, "MP2": -2.4, "CCSD(T)": -2.2}, {"member": "F", "r²SCAN": -4.1, "LDA": -4.7, "PBE0": -4.1, "ωB97M-V": -4.1, "Hartree–Fock": -3.5, "MP2": -4.1, "CCSD(T)": -4.0}, {"member": "Ne", "r²SCAN": -2.0, "LDA": -2.5, "PBE0": -2.0, "ωB97M-V": -2.0, "Hartree–Fock": -1.8, "MP2": -1.9, "CCSD(T)": -1.8}, {"member": "Na", "r²SCAN": -0.4, "LDA": -0.9, "PBE0": -0.4, "ωB97M-V": -0.3, "Hartree–Fock": 0.0, "MP2": -0.3, "CCSD(T)": -0.3}, {"member": "Mg", "r²SCAN": 0.8, "LDA": 0.4, "PBE0": 0.9, "ωB97M-V": 1.1, "Hartree–Fock": 1.2, "MP2": 1.0, "CCSD(T)": 1.1}, {"member": "Al", "r²SCAN": 1.1, "LDA": 0.5, "PBE0": 1.2, "ωB97M-V": 1.3, "Hartree–Fock": 1.7, "MP2": 1.2, "CCSD(T)": 1.3}, {"member": "Si", "r²SCAN": 0.4, "LDA": -0.3, "PBE0": 0.4, "ωB97M-V": 0.4, "Hartree–Fock": 1.2, "MP2": 0.4, "CCSD(T)": 0.6}, {"member": "P", "r²SCAN": 0.1, "LDA": -0.7, "PBE0": 0.1, "ωB97M-V": 0.1, "Hartree–Fock": 1.1, "MP2": 0.1, "CCSD(T)": 0.2}, {"member": "S", "r²SCAN": 1.8, "LDA": 1.0, "PBE0": 1.8, "ωB97M-V": 1.9, "Hartree–Fock": 2.7, "MP2": 1.9, "CCSD(T)": 2.0}, {"member": "Cl", "r²SCAN": 4.0, "LDA": 3.3, "PBE0": 4.0, "ωB97M-V": 4.1, "Hartree–Fock": 4.8, "MP2": 4.1, "CCSD(T)": 4.2}, {"member": "Ar", "r²SCAN": 6.5, "LDA": 5.8, "PBE0": 6.5, "ωB97M-V": 6.7, "Hartree–Fock": 7.3, "MP2": 6.7, "CCSD(T)": 6.8}, {"member": "K", "r²SCAN": 5.2, "LDA": 4.5, "PBE0": 5.2, "ωB97M-V": 5.4, "Hartree–Fock": 6.3, "MP2": 5.5, "CCSD(T)": 5.6}, {"member": "Ca", "r²SCAN": 2.8, "LDA": 2.1, "PBE0": 2.9, "ωB97M-V": 3.1, "Hartree–Fock": 4.1, "MP2": 3.2, "CCSD(T)": 3.4}, {"member": "Sc", "r²SCAN": -0.7, "LDA": -1.5, "PBE0": -0.7, "ωB97M-V": -0.6, "Hartree–Fock": 0.5, "MP2": -0.5, "CCSD(T)": -0.3}, {"member": "Ti", "r²SCAN": -2.8, "LDA": -3.6, "PBE0": -2.8, "ωB97M-V": -2.7, "Hartree–Fock": -1.8, "MP2": -2.7, "CCSD(T)": -2.5}, {"member": "V", "r²SCAN": -4.7, "LDA": -5.5, "PBE0": -4.7, "ωB97M-V": -4.7, "Hartree–Fock": -3.7, "MP2": -4.8, "CCSD(T)": -4.5}, {"member": "Cr", "r²SCAN": -6.1, "LDA": -6.8, "PBE0": -6.2, "ωB97M-V": -6.1, "Hartree–Fock": -5.2, "MP2": -6.1, "CCSD(T)": -6.0}, {"member": "Mn", "r²SCAN": -7.7, "LDA": -8.5, "PBE0": -7.6, "ωB97M-V": -7.5, "Hartree–Fock": -6.2, "MP2": -7.7, "CCSD(T)": -7.3}, {"member": "Fe", "r²SCAN": -9.4, "LDA": -10.3, "PBE0": -9.4, "ωB97M-V": -9.2, "Hartree–Fock": -7.9, "MP2": -9.6, "CCSD(T)": -9.1}, {"member": "Co", "r²SCAN": -10.4, "LDA": -11.1, "PBE0": -10.3, "ωB97M-V": -10.2, "Hartree–Fock": -9.1, "MP2": -10.4, "CCSD(T)": -10.1}, {"member": "Ni", "r²SCAN": -10.8, "LDA": -11.3, "PBE0": -10.7, "ωB97M-V": -10.6, "Hartree–Fock": -9.9, "MP2": -10.8, "CCSD(T)": -10.6}, {"member": "Cu", "r²SCAN": -10.1, "LDA": -10.4, "PBE0": -10.0, "ωB97M-V": -10.0, "Hartree–Fock": -9.9, "MP2": -9.9, "CCSD(T)": -9.9}, {"member": "Zn", "r²SCAN": -8.5, "LDA": -8.8, "PBE0": -8.4, "ωB97M-V": -8.3, "Hartree–Fock": -8.3, "MP2": -8.4, "CCSD(T)": -8.3}, {"member": "Ga", "r²SCAN": -7.4, "LDA": -7.8, "PBE0": -7.3, "ωB97M-V": -7.2, "Hartree–Fock": -6.9, "MP2": -7.4, "CCSD(T)": -7.2}, {"member": "Ge", "r²SCAN": -6.9, "LDA": -7.4, "PBE0": -6.8, "ωB97M-V": -6.7, "Hartree–Fock": -6.1, "MP2": -6.8, "CCSD(T)": -6.7}, {"member": "As", "r²SCAN": -6.3, "LDA": -6.9, "PBE0": -6.2, "ωB97M-V": -6.2, "Hartree–Fock": -5.4, "MP2": -6.3, "CCSD(T)": -6.2}, {"member": "Se", "r²SCAN": -4.3, "LDA": -4.9, "PBE0": -4.2, "ωB97M-V": -4.1, "Hartree–Fock": -3.5, "MP2": -4.3, "CCSD(T)": -4.1}, {"member": "Br", "r²SCAN": -1.7, "LDA": -2.4, "PBE0": -1.7, "ωB97M-V": -1.6, "Hartree–Fock": -0.9, "MP2": -1.8, "CCSD(T)": -1.6}, {"member": "Kr", "r²SCAN": 1.5, "LDA": 0.8, "PBE0": 1.5, "ωB97M-V": 1.6, "Hartree–Fock": 2.3, "MP2": 1.5, "CCSD(T)": 1.7}, {"member": "Rb", "r²SCAN": 1.7, "LDA": 1.1, "PBE0": 1.8, "ωB97M-V": 1.9, "Hartree–Fock": 2.7, "MP2": 1.9, "CCSD(T)": 2.0}, {"member": "Sr", "r²SCAN": 1.0, "LDA": 0.4, "PBE0": 1.0, "ωB97M-V": 1.2, "Hartree–Fock": 2.1, "MP2": 1.3, "CCSD(T)": 1.4}, {"member": "Y", "r²SCAN": -1.1, "LDA": -1.7, "PBE0": -1.1, "ωB97M-V": -1.0, "Hartree–Fock": -0.1, "MP2": -1.0, "CCSD(T)": -0.8}, {"member": "Zr", "r²SCAN": -2.2, "LDA": -2.9, "PBE0": -2.3, "ωB97M-V": -2.2, "Hartree–Fock": -1.4, "MP2": -2.2, "CCSD(T)": -2.0}, {"member": "Nb", "r²SCAN": -3.2, "LDA": -3.9, "PBE0": -3.3, "ωB97M-V": -3.3, "Hartree–Fock": -2.3, "MP2": -3.3, "CCSD(T)": -3.1}, {"member": "Mo", "r²SCAN": -3.8, "LDA": -4.6, "PBE0": -3.9, "ωB97M-V": -3.9, "Hartree–Fock": -3.0, "MP2": -3.9, "CCSD(T)": -3.7}, {"member": "Tc", "r²SCAN": -5.0, "LDA": -5.9, "PBE0": -5.1, "ωB97M-V": -5.1, "Hartree–Fock": -4.0, "MP2": -5.1, "CCSD(T)": -4.9}, {"member": "Rh", "r²SCAN": -6.2, "LDA": -6.8, "PBE0": -6.2, "ωB97M-V": -6.1, "Hartree–Fock": -5.5, "MP2": -6.2, "CCSD(T)": -6.0}, {"member": "Pd", "r²SCAN": -6.1, "LDA": -6.5, "PBE0": -6.0, "ωB97M-V": -5.9, "Hartree–Fock": -5.7, "MP2": -6.0, "CCSD(T)": -5.9}, {"member": "Ag", "r²SCAN": -5.1, "LDA": -5.6, "PBE0": -5.1, "ωB97M-V": -5.1, "Hartree–Fock": -4.7, "MP2": -5.2, "CCSD(T)": -5.1}, {"member": "Cd", "r²SCAN": -3.7, "LDA": -4.1, "PBE0": -3.7, "ωB97M-V": -3.6, "Hartree–Fock": -3.4, "MP2": -3.7, "CCSD(T)": -3.6}, {"member": "In", "r²SCAN": -3.1, "LDA": -3.6, "PBE0": -3.0, "ωB97M-V": -3.0, "Hartree–Fock": -2.6, "MP2": -3.1, "CCSD(T)": -3.0}, {"member": "Sn", "r²SCAN": -2.4, "LDA": -3.0, "PBE0": -2.4, "ωB97M-V": -2.4, "Hartree–Fock": -1.7, "MP2": -2.5, "CCSD(T)": -2.3}, {"member": "Sb", "r²SCAN": -2.1, "LDA": -2.8, "PBE0": -2.1, "ωB97M-V": -2.1, "Hartree–Fock": -1.3, "MP2": -2.2, "CCSD(T)": -2.1}, {"member": "Te", "r²SCAN": -0.4, "LDA": -1.1, "PBE0": -0.4, "ωB97M-V": -0.3, "Hartree–Fock": 0.5, "MP2": -0.6, "CCSD(T)": -0.3}, {"member": "I", "r²SCAN": 1.7, "LDA": 1.0, "PBE0": 1.7, "ωB97M-V": 1.9, "Hartree–Fock": 2.6, "MP2": 1.7, "CCSD(T)": 1.9}, {"member": "Xe", "r²SCAN": 4.0, "LDA": 3.3, "PBE0": 4.0, "ωB97M-V": 4.3, "Hartree–Fock": 5.0, "MP2": 4.2, "CCSD(T)": 4.3}, {"member": "Cs", "r²SCAN": 3.9, "LDA": 3.2, "PBE0": 4.0, "ωB97M-V": 4.1, "Hartree–Fock": 5.3, "MP2": 4.3, "CCSD(T)": 4.4}, {"member": "Ba", "r²SCAN": 2.1, "LDA": 1.5, "PBE0": 2.3, "ωB97M-V": 2.5, "Hartree–Fock": 3.9, "MP2": 2.8, "CCSD(T)": 2.9}, {"member": "La", "r²SCAN": -0.6, "LDA": -1.5, "PBE0": -0.4, "ωB97M-V": -0.4, "Hartree–Fock": 1.5, "MP2": 0.0, "CCSD(T)": 0.2}, {"member": "Lu", "r²SCAN": -9.5, "LDA": -10.0, "PBE0": -9.4, "ωB97M-V": -9.3, "Hartree–Fock": -8.6, "MP2": -9.5, "CCSD(T)": -9.2}, {"member": "Hf", "r²SCAN": -9.5, "LDA": -10.0, "PBE0": -9.4, "ωB97M-V": -9.4, "Hartree–Fock": -8.8, "MP2": -9.6, "CCSD(T)": -9.3}, {"member": "Ta", "r²SCAN": -9.7, "LDA": -10.2, "PBE0": -9.6, "ωB97M-V": -9.5, "Hartree–Fock": -8.9, "MP2": -9.7, "CCSD(T)": -9.4}, {"member": "W", "r²SCAN": -9.6, "LDA": -10.2, "PBE0": -9.6, "ωB97M-V": -9.6, "Hartree–Fock": -8.9, "MP2": -9.7, "CCSD(T)": -9.5}, {"member": "Re", "r²SCAN": -9.7, "LDA": -10.4, "PBE0": -9.7, "ωB97M-V": -9.6, "Hartree–Fock": -8.8, "MP2": -9.7, "CCSD(T)": -9.5}, {"member": "Os", "r²SCAN": -10.1, "LDA": -10.7, "PBE0": -10.1, "ωB97M-V": -10.0, "Hartree–Fock": -9.3, "MP2": -10.1, "CCSD(T)": -9.9}, {"member": "Ir", "r²SCAN": -9.9, "LDA": -10.5, "PBE0": -9.9, "ωB97M-V": -9.9, "Hartree–Fock": -9.3, "MP2": -10.1, "CCSD(T)": -9.8}, {"member": "Pt", "r²SCAN": -9.5, "LDA": -9.9, "PBE0": -9.5, "ωB97M-V": -9.4, "Hartree–Fock": -9.0, "MP2": -9.5, "CCSD(T)": -9.4}, {"member": "Au", "r²SCAN": -8.4, "LDA": -8.9, "PBE0": -8.4, "ωB97M-V": -8.4, "Hartree–Fock": -8.0, "MP2": -8.5, "CCSD(T)": -8.4}, {"member": "Hg", "r²SCAN": -6.6, "LDA": -7.0, "PBE0": -6.6, "ωB97M-V": -6.6, "Hartree–Fock": -6.3, "MP2": -6.5, "CCSD(T)": -6.4}, {"member": "Tl", "r²SCAN": -5.9, "LDA": -6.3, "PBE0": -5.9, "ωB97M-V": -5.8, "Hartree–Fock": -5.4, "MP2": -5.8, "CCSD(T)": -5.7}, {"member": "Pb", "r²SCAN": -5.0, "LDA": -5.6, "PBE0": -5.1, "ωB97M-V": -5.0, "Hartree–Fock": -4.4, "MP2": -5.0, "CCSD(T)": -4.9}, {"member": "Bi", "r²SCAN": -4.5, "LDA": -5.1, "PBE0": -4.5, "ωB97M-V": -4.5, "Hartree–Fock": -3.7, "MP2": -4.5, "CCSD(T)": -4.3}], "agreement": {"margin": 0.5, "all methods but Hartree–Fock": {"on_each_member's_sign": {"agree": 59, "disagree": 0, "too_close_to_tell": 10}, "on_each_pair's_order": {"agree": 2158, "disagree": 0, "too_close_to_tell": 188}}, "all methods": {"on_each_member's_sign": {"agree": 58, "disagree": 2, "too_close_to_tell": 9}, "on_each_pair's_order": {"agree": 2126, "disagree": 3, "too_close_to_tell": 217}}, "LDA against r²SCAN": {"on_each_member's_sign": {"agree": 61, "disagree": 0, "too_close_to_tell": 8}, "on_each_pair's_order": {"agree": 2176, "disagree": 0, "too_close_to_tell": 170}, "mean_difference": -0.62, "mean_absolute_difference_as_percent_of_the_mean_size": 13.2, "mean_absolute_difference_in_changes_between_members_as_percent_of_their_mean_size": 3.2}, "PBE0 against r²SCAN": {"on_each_member's_sign": {"agree": 64, "disagree": 0, "too_close_to_tell": 5}, "on_each_pair's_order": {"agree": 2191, "disagree": 0, "too_close_to_tell": 155}, "mean_difference": 0.029, "mean_absolute_difference_as_percent_of_the_mean_size": 1.0, "mean_absolute_difference_in_changes_between_members_as_percent_of_their_mean_size": 1.3}, "ωB97M-V against r²SCAN": {"on_each_member's_sign": {"agree": 64, "disagree": 0, "too_close_to_tell": 5}, "on_each_pair's_order": {"agree": 2192, "disagree": 0, "too_close_to_tell": 154}, "mean_difference": 0.103, "mean_absolute_difference_as_percent_of_the_mean_size": 2.6, "mean_absolute_difference_in_changes_between_members_as_percent_of_their_mean_size": 2.1}, "MP2 against r²SCAN": {"on_each_member's_sign": {"agree": 63, "disagree": 0, "too_close_to_tell": 6}, "on_each_pair's_order": {"agree": 2180, "disagree": 0, "too_close_to_tell": 166}, "mean_difference": 0.0652, "mean_absolute_difference_as_percent_of_the_mean_size": 2.4, "mean_absolute_difference_in_changes_between_members_as_percent_of_their_mean_size": 3.0}, "CCSD(T) against r²SCAN": {"on_each_member's_sign": {"agree": 63, "disagree": 0, "too_close_to_tell": 6}, "on_each_pair's_order": {"agree": 2179, "disagree": 0, "too_close_to_tell": 167}, "mean_difference": 0.23, "mean_absolute_difference_as_percent_of_the_mean_size": 4.9, "mean_absolute_difference_in_changes_between_members_as_percent_of_their_mean_size": 2.9}, "Hartree–Fock against r²SCAN": {"on_each_member's_sign": {"agree": 62, "disagree": 1, "too_close_to_tell": 6}, "on_each_pair's_order": {"agree": 2152, "disagree": 0, "too_close_to_tell": 194}, "mean_difference": 0.826, "mean_absolute_difference_as_percent_of_the_mean_size": 17.5, "mean_absolute_difference_in_changes_between_members_as_percent_of_their_mean_size": 6.9}}}, {"quantity": "the closest approach at 1000 eV, in Å", "methods_and_checks": [{"for": ["H", "He", "Li", "Be", "B", "C", "N", "O", "F", "Ne", "Na", "Mg", "Al", "Si", "P", "S", "Cl", "Ar", "K", "Ca", "Sc", "Ti", "V", "Cr", "Mn", "Fe", "Co", "Ni", "Cu", "Zn", "Ga", "Ge", "As", "Se", "Br", "Kr", "Rb", "Sr", "Y", "Zr", "Nb", "Mo", "Rh", "Pd", "Ag", "Cd", "In", "Sn", "Sb", "Te", "I", "Xe", "Cs", "Ba", "La", "Lu", "Hf", "Ta", "W", "Re", "Os", "Ir", "Pt", "Au", "Hg", "Tl", "Pb", "Bi"], "about": "All-electron calculations in PySCF, spin-unrestricted, with scalar relativity (spin-free X2C), Gaussian nuclei, density fitting and no spin–orbit coupling. The basis is Dyall's uncontracted all-electron triple-zeta one, to which we added even-tempered diffuse functions, and d and f functions in its gaps. It has no counterpoise correction. Of the functionals, r²SCAN is the main one, and only ωB97M-V has a term for dispersion. At each distance r²SCAN searched the spins and the numbers of filled σ, π, δ and φ orbitals, in the like double-zeta basis, with real orbitals and the symmetry C2v. It moved one electron at a time, tried the neighbouring distances' configurations and orbitals, and tried opposite spins on the two atoms. The other methods ranked up to twelve of its configurations within 2 eV of its lowest, in that basis. Its own lowest few and each of theirs were then run in the triple-zeta basis, where each method gives its lowest. They all start from r²SCAN's orbitals, so they can miss a state that it puts higher or lacks, as where Hartree–Fock would part the two spins further, or slide into another of the same symmetry. No solution's stability was tested, so one may be a saddle point, and too high. For each free atom, up to eight within 2 eV were run in every method. A d-block atom was also run from every high-spin filling of its s and d orbitals, and of their hybrids. Under about 100 eV, Hartree–Fock then made a like search of its own for the pair, and gives the lower of its two results. MP2 and CCSD(T) weren't run on that search's states. The turning point of a head-on collision with that energy in the centre-of-mass frame, by interpolating each method's energies. MP2 and CCSD(T) freeze the inner shells of heavy pairs. Hartree–Fock has no correlation, so it's also tallied apart. Pairs of noble gases missed our check against 26 curves of 14 pairs, which were fitted to the scattering of fast beams between 1954 and 1974, and mostly come from one review (Leonas, Sov. Phys. Usp. 15, 266 (1973)). At the middles of those curves, from 0.4 to 78 eV, r²SCAN's closest approach is off by a mean 5.4% (the mark was 5%, the signed mean is +3.7% and the worst 13%), CCSD(T)'s by 5.4% and the ZBL formula's by 9.7%. In its changes between pairs, of a mean 0.61 Å, r²SCAN is off by 21% (the mark was a third), with the right sign in 219 of the 222 over 0.1 Å. Other pairs are unchecked."}, {"for": ["Tc"], "about": "All-electron calculations in PySCF, spin-unrestricted, with scalar relativity (spin-free X2C), Gaussian nuclei, density fitting and no spin–orbit coupling. The basis is Dyall's uncontracted all-electron triple-zeta one, to which we added even-tempered diffuse functions, and d and f functions in its gaps. It has no counterpoise correction. Of the functionals, r²SCAN is the main one, and only ωB97M-V has a term for dispersion. At each distance r²SCAN searched the spins and the numbers of filled σ, π, δ and φ orbitals, in the like double-zeta basis, with real orbitals and the symmetry C2v. It moved one electron at a time, tried the neighbouring distances' configurations and orbitals, and tried opposite spins on the two atoms. The other methods ranked up to twelve of its configurations within 2 eV of its lowest, in that basis. Its own lowest few and each of theirs were then run in the triple-zeta basis, where each method gives its lowest. They all start from r²SCAN's orbitals, so they can miss a state that it puts higher or lacks, as where Hartree–Fock would part the two spins further, or slide into another of the same symmetry. No solution's stability was tested, so one may be a saddle point, and too high. For each free atom, up to eight within 2 eV were run in every method. A d-block atom was also run from every high-spin filling of its s and d orbitals, and of their hybrids. Under about 100 eV, Hartree–Fock then made a like search of its own for the pair, and gives the lower of its two results. MP2 and CCSD(T) weren't run on that search's states. Since r²SCAN doesn't keep Tc's d⁵s², every method, with MP2 and CCSD(T), was also run under about 15 eV from the free atoms' Hartree–Fock orbitals, with Tc in that state and any spins opposed, and gives its lowest result. The turning point of a head-on collision with that energy in the centre-of-mass frame, by interpolating each method's energies. MP2 and CCSD(T) freeze the inner shells of heavy pairs. Hartree–Fock has no correlation, so it's also tallied apart. Pairs of noble gases missed our check against 26 curves of 14 pairs, which were fitted to the scattering of fast beams between 1954 and 1974, and mostly come from one review (Leonas, Sov. Phys. Usp. 15, 266 (1973)). At the middles of those curves, from 0.4 to 78 eV, r²SCAN's closest approach is off by a mean 5.4% (the mark was 5%, the signed mean is +3.7% and the worst 13%), CCSD(T)'s by 5.4% and the ZBL formula's by 9.7%. In its changes between pairs, of a mean 0.61 Å, r²SCAN is off by 21% (the mark was a third), with the right sign in 219 of the 222 over 0.1 Å. Other pairs are unchecked."}], "members": [{"member": "H", "r²SCAN": 0.055, "LDA": 0.055, "PBE0": 0.055, "ωB97M-V": 0.055, "Hartree–Fock": 0.055, "MP2": 0.055, "CCSD(T)": 0.055}, {"member": "He", "r²SCAN": 0.092, "LDA": 0.092, "PBE0": 0.092, "ωB97M-V": 0.092, "Hartree–Fock": 0.092, "MP2": 0.092, "CCSD(T)": 0.092}, {"member": "Li", "r²SCAN": 0.121, "LDA": 0.121, "PBE0": 0.121, "ωB97M-V": 0.121, "Hartree–Fock": 0.121, "MP2": 0.121, "CCSD(T)": 0.121}, {"member": "Be", "r²SCAN": 0.144, "LDA": 0.144, "PBE0": 0.145, "ωB97M-V": 0.145, "Hartree–Fock": 0.145, "MP2": 0.145, "CCSD(T)": 0.145}, {"member": "B", "r²SCAN": 0.162, "LDA": 0.162, "PBE0": 0.162, "ωB97M-V": 0.162, "Hartree–Fock": 0.163, "MP2": 0.162, "CCSD(T)": 0.162}, {"member": "C", "r²SCAN": 0.177, "LDA": 0.176, "PBE0": 0.177, "ωB97M-V": 0.177, "Hartree–Fock": 0.177, "MP2": 0.177, "CCSD(T)": 0.177}, {"member": "N", "r²SCAN": 0.189, "LDA": 0.188, "PBE0": 0.189, "ωB97M-V": 0.189, "Hartree–Fock": 0.189, "MP2": 0.189, "CCSD(T)": 0.189}, {"member": "O", "r²SCAN": 0.199, "LDA": 0.199, "PBE0": 0.199, "ωB97M-V": 0.199, "Hartree–Fock": 0.2, "MP2": 0.199, "CCSD(T)": 0.2}, {"member": "F", "r²SCAN": 0.21, "LDA": 0.21, "PBE0": 0.21, "ωB97M-V": 0.21, "Hartree–Fock": 0.21, "MP2": 0.21, "CCSD(T)": 0.21}, {"member": "Ne", "r²SCAN": 0.222, "LDA": 0.222, "PBE0": 0.222, "ωB97M-V": 0.222, "Hartree–Fock": 0.222, "MP2": 0.222, "CCSD(T)": 0.222}, {"member": "Na", "r²SCAN": 0.234, "LDA": 0.234, "PBE0": 0.234, "ωB97M-V": 0.234, "Hartree–Fock": 0.234, "MP2": 0.234, "CCSD(T)": 0.234}, {"member": "Mg", "r²SCAN": 0.247, "LDA": 0.247, "PBE0": 0.247, "ωB97M-V": 0.247, "Hartree–Fock": 0.248, "MP2": 0.247, "CCSD(T)": 0.247}, {"member": "Al", "r²SCAN": 0.259, "LDA": 0.258, "PBE0": 0.259, "ωB97M-V": 0.259, "Hartree–Fock": 0.259, "MP2": 0.259, "CCSD(T)": 0.259}, {"member": "Si", "r²SCAN": 0.268, "LDA": 0.268, "PBE0": 0.268, "ωB97M-V": 0.268, "Hartree–Fock": 0.269, "MP2": 0.268, "CCSD(T)": 0.268}, {"member": "P", "r²SCAN": 0.276, "LDA": 0.275, "PBE0": 0.276, "ωB97M-V": 0.276, "Hartree–Fock": 0.277, "MP2": 0.276, "CCSD(T)": 0.276}, {"member": "S", "r²SCAN": 0.283, "LDA": 0.282, "PBE0": 0.283, "ωB97M-V": 0.283, "Hartree–Fock": 0.284, "MP2": 0.283, "CCSD(T)": 0.283}, {"member": "Cl", "r²SCAN": 0.289, "LDA": 0.289, "PBE0": 0.289, "ωB97M-V": 0.289, "Hartree–Fock": 0.29, "MP2": 0.289, "CCSD(T)": 0.29}, {"member": "Ar", "r²SCAN": 0.295, "LDA": 0.295, "PBE0": 0.295, "ωB97M-V": 0.295, "Hartree–Fock": 0.296, "MP2": 0.295, "CCSD(T)": 0.295}, {"member": "K", "r²SCAN": 0.299, "LDA": 0.298, "PBE0": 0.299, "ωB97M-V": 0.299, "Hartree–Fock": 0.3, "MP2": 0.299, "CCSD(T)": 0.299}, {"member": "Ca", "r²SCAN": 0.302, "LDA": 0.301, "PBE0": 0.302, "ωB97M-V": 0.302, "Hartree–Fock": 0.303, "MP2": 0.302, "CCSD(T)": 0.302}, {"member": "Sc", "r²SCAN": 0.304, "LDA": 0.304, "PBE0": 0.304, "ωB97M-V": 0.304, "Hartree–Fock": 0.305, "MP2": 0.304, "CCSD(T)": 0.305}, {"member": "Ti", "r²SCAN": 0.306, "LDA": 0.306, "PBE0": 0.306, "ωB97M-V": 0.307, "Hartree–Fock": 0.307, "MP2": 0.306, "CCSD(T)": 0.307}, {"member": "V", "r²SCAN": 0.308, "LDA": 0.308, "PBE0": 0.308, "ωB97M-V": 0.308, "Hartree–Fock": 0.309, "MP2": 0.308, "CCSD(T)": 0.308}, {"member": "Cr", "r²SCAN": 0.31, "LDA": 0.309, "PBE0": 0.31, "ωB97M-V": 0.31, "Hartree–Fock": 0.311, "MP2": 0.31, "CCSD(T)": 0.31}, {"member": "Mn", "r²SCAN": 0.311, "LDA": 0.311, "PBE0": 0.311, "ωB97M-V": 0.311, "Hartree–Fock": 0.312, "MP2": 0.311, "CCSD(T)": 0.311}, {"member": "Fe", "r²SCAN": 0.313, "LDA": 0.312, "PBE0": 0.313, "ωB97M-V": 0.313, "Hartree–Fock": 0.313, "MP2": 0.313, "CCSD(T)": 0.313}, {"member": "Co", "r²SCAN": 0.315, "LDA": 0.314, "PBE0": 0.315, "ωB97M-V": 0.315, "Hartree–Fock": 0.315, "MP2": 0.315, "CCSD(T)": 0.315}, {"member": "Ni", "r²SCAN": 0.318, "LDA": 0.317, "PBE0": 0.318, "ωB97M-V": 0.318, "Hartree–Fock": 0.318, "MP2": 0.318, "CCSD(T)": 0.318}, {"member": "Cu", "r²SCAN": 0.322, "LDA": 0.321, "PBE0": 0.322, "ωB97M-V": 0.322, "Hartree–Fock": 0.322, "MP2": 0.322, "CCSD(T)": 0.322}, {"member": "Zn", "r²SCAN": 0.327, "LDA": 0.327, "PBE0": 0.327, "ωB97M-V": 0.327, "Hartree–Fock": 0.327, "MP2": 0.327, "CCSD(T)": 0.327}, {"member": "Ga", "r²SCAN": 0.332, "LDA": 0.332, "PBE0": 0.332, "ωB97M-V": 0.332, "Hartree–Fock": 0.332, "MP2": 0.332, "CCSD(T)": 0.332}, {"member": "Ge", "r²SCAN": 0.339, "LDA": 0.338, "PBE0": 0.339, "ωB97M-V": 0.339, "Hartree–Fock": 0.339, "MP2": 0.339, "CCSD(T)": 0.339}, {"member": "As", "r²SCAN": 0.346, "LDA": 0.345, "PBE0": 0.346, "ωB97M-V": 0.346, "Hartree–Fock": 0.346, "MP2": 0.346, "CCSD(T)": 0.346}, {"member": "Se", "r²SCAN": 0.352, "LDA": 0.352, "PBE0": 0.352, "ωB97M-V": 0.353, "Hartree–Fock": 0.353, "MP2": 0.353, "CCSD(T)": 0.353}, {"member": "Br", "r²SCAN": 0.359, "LDA": 0.358, "PBE0": 0.359, "ωB97M-V": 0.359, "Hartree–Fock": 0.36, "MP2": 0.359, "CCSD(T)": 0.359}, {"member": "Kr", "r²SCAN": 0.365, "LDA": 0.364, "PBE0": 0.365, "ωB97M-V": 0.365, "Hartree–Fock": 0.365, "MP2": 0.365, "CCSD(T)": 0.365}, {"member": "Rb", "r²SCAN": 0.369, "LDA": 0.368, "PBE0": 0.369, "ωB97M-V": 0.369, "Hartree–Fock": 0.37, "MP2": 0.369, "CCSD(T)": 0.369}, {"member": "Sr", "r²SCAN": 0.372, "LDA": 0.371, "PBE0": 0.372, "ωB97M-V": 0.372, "Hartree–Fock": 0.373, "MP2": 0.372, "CCSD(T)": 0.372}, {"member": "Y", "r²SCAN": 0.374, "LDA": 0.373, "PBE0": 0.374, "ωB97M-V": 0.374, "Hartree–Fock": 0.375, "MP2": 0.374, "CCSD(T)": 0.374}, {"member": "Zr", "r²SCAN": 0.376, "LDA": 0.375, "PBE0": 0.376, "ωB97M-V": 0.376, "Hartree–Fock": 0.377, "MP2": 0.376, "CCSD(T)": 0.376}, {"member": "Nb", "r²SCAN": 0.377, "LDA": 0.377, "PBE0": 0.377, "ωB97M-V": 0.377, "Hartree–Fock": 0.378, "MP2": 0.377, "CCSD(T)": 0.378}, {"member": "Mo", "r²SCAN": 0.379, "LDA": 0.378, "PBE0": 0.379, "ωB97M-V": 0.379, "Hartree–Fock": 0.38, "MP2": 0.379, "CCSD(T)": 0.379}, {"member": "Tc", "r²SCAN": 0.38, "LDA": 0.379, "PBE0": 0.38, "ωB97M-V": 0.38, "Hartree–Fock": 0.381, "MP2": 0.38, "CCSD(T)": 0.38}, {"member": "Rh", "r²SCAN": 0.382, "LDA": 0.382, "PBE0": 0.382, "ωB97M-V": 0.382, "Hartree–Fock": 0.383, "MP2": 0.382, "CCSD(T)": 0.382}, {"member": "Pd", "r²SCAN": 0.385, "LDA": 0.384, "PBE0": 0.385, "ωB97M-V": 0.385, "Hartree–Fock": 0.385, "MP2": 0.385, "CCSD(T)": 0.385}, {"member": "Ag", "r²SCAN": 0.388, "LDA": 0.387, "PBE0": 0.388, "ωB97M-V": 0.388, "Hartree–Fock": 0.388, "MP2": 0.388, "CCSD(T)": 0.388}, {"member": "Cd", "r²SCAN": 0.392, "LDA": 0.391, "PBE0": 0.392, "ωB97M-V": 0.392, "Hartree–Fock": 0.392, "MP2": 0.392, "CCSD(T)": 0.392}, {"member": "In", "r²SCAN": 0.395, "LDA": 0.395, "PBE0": 0.395, "ωB97M-V": 0.395, "Hartree–Fock": 0.396, "MP2": 0.395, "CCSD(T)": 0.395}, {"member": "Sn", "r²SCAN": 0.399, "LDA": 0.398, "PBE0": 0.399, "ωB97M-V": 0.399, "Hartree–Fock": 0.4, "MP2": 0.399, "CCSD(T)": 0.399}, {"member": "Sb", "r²SCAN": 0.403, "LDA": 0.402, "PBE0": 0.402, "ωB97M-V": 0.403, "Hartree–Fock": 0.403, "MP2": 0.403, "CCSD(T)": 0.403}, {"member": "Te", "r²SCAN": 0.407, "LDA": 0.406, "PBE0": 0.407, "ωB97M-V": 0.407, "Hartree–Fock": 0.407, "MP2": 0.407, "CCSD(T)": 0.407}, {"member": "I", "r²SCAN": 0.411, "LDA": 0.41, "PBE0": 0.411, "ωB97M-V": 0.411, "Hartree–Fock": 0.412, "MP2": 0.411, "CCSD(T)": 0.411}, {"member": "Xe", "r²SCAN": 0.414, "LDA": 0.413, "PBE0": 0.414, "ωB97M-V": 0.414, "Hartree–Fock": 0.415, "MP2": 0.414, "CCSD(T)": 0.414}, {"member": "Cs", "r²SCAN": 0.416, "LDA": 0.414, "PBE0": 0.416, "ωB97M-V": 0.416, "Hartree–Fock": 0.417, "MP2": 0.416, "CCSD(T)": 0.416}, {"member": "Ba", "r²SCAN": 0.415, "LDA": 0.414, "PBE0": 0.416, "ωB97M-V": 0.416, "Hartree–Fock": 0.418, "MP2": 0.416, "CCSD(T)": 0.416}, {"member": "La", "r²SCAN": 0.414, "LDA": 0.413, "PBE0": 0.414, "ωB97M-V": 0.414, "Hartree–Fock": 0.416, "MP2": 0.415, "CCSD(T)": 0.415}, {"member": "Lu", "r²SCAN": 0.41, "LDA": 0.409, "PBE0": 0.41, "ωB97M-V": 0.41, "Hartree–Fock": 0.41, "MP2": 0.41, "CCSD(T)": 0.41}, {"member": "Hf", "r²SCAN": 0.412, "LDA": 0.411, "PBE0": 0.412, "ωB97M-V": 0.412, "Hartree–Fock": 0.412, "MP2": 0.412, "CCSD(T)": 0.412}, {"member": "Ta", "r²SCAN": 0.413, "LDA": 0.413, "PBE0": 0.413, "ωB97M-V": 0.414, "Hartree–Fock": 0.414, "MP2": 0.413, "CCSD(T)": 0.414}, {"member": "W", "r²SCAN": 0.415, "LDA": 0.415, "PBE0": 0.415, "ωB97M-V": 0.415, "Hartree–Fock": 0.416, "MP2": 0.415, "CCSD(T)": 0.415}, {"member": "Re", "r²SCAN": 0.417, "LDA": 0.416, "PBE0": 0.417, "ωB97M-V": 0.417, "Hartree–Fock": 0.418, "MP2": 0.417, "CCSD(T)": 0.417}, {"member": "Os", "r²SCAN": 0.418, "LDA": 0.418, "PBE0": 0.418, "ωB97M-V": 0.419, "Hartree–Fock": 0.419, "MP2": 0.418, "CCSD(T)": 0.419}, {"member": "Ir", "r²SCAN": 0.421, "LDA": 0.42, "PBE0": 0.421, "ωB97M-V": 0.421, "Hartree–Fock": 0.421, "MP2": 0.42, "CCSD(T)": 0.42}, {"member": "Pt", "r²SCAN": 0.423, "LDA": 0.423, "PBE0": 0.423, "ωB97M-V": 0.424, "Hartree–Fock": 0.424, "MP2": 0.423, "CCSD(T)": 0.423}, {"member": "Au", "r²SCAN": 0.427, "LDA": 0.426, "PBE0": 0.427, "ωB97M-V": 0.427, "Hartree–Fock": 0.427, "MP2": 0.427, "CCSD(T)": 0.427}, {"member": "Hg", "r²SCAN": 0.431, "LDA": 0.43, "PBE0": 0.431, "ωB97M-V": 0.431, "Hartree–Fock": 0.431, "MP2": 0.431, "CCSD(T)": 0.431}, {"member": "Tl", "r²SCAN": 0.435, "LDA": 0.434, "PBE0": 0.435, "ωB97M-V": 0.435, "Hartree–Fock": 0.435, "MP2": 0.435, "CCSD(T)": 0.435}, {"member": "Pb", "r²SCAN": 0.438, "LDA": 0.438, "PBE0": 0.438, "ωB97M-V": 0.439, "Hartree–Fock": 0.439, "MP2": 0.439, "CCSD(T)": 0.439}, {"member": "Bi", "r²SCAN": 0.442, "LDA": 0.441, "PBE0": 0.442, "ωB97M-V": 0.442, "Hartree–Fock": 0.443, "MP2": 0.442, "CCSD(T)": 0.443}], "agreement": {"margin": 0.005, "all methods but Hartree–Fock": {"on_each_member's_sign": {"agree": 69, "disagree": 0}, "on_each_pair's_order": {"agree": 2227, "disagree": 0, "too_close_to_tell": 119}}, "all methods": {"on_each_member's_sign": {"agree": 69, "disagree": 0}, "on_each_pair's_order": {"agree": 2225, "disagree": 0, "too_close_to_tell": 121}}, "LDA against r²SCAN": {"on_each_member's_sign": {"agree": 69, "disagree": 0}, "on_each_pair's_order": {"agree": 2230, "disagree": 0, "too_close_to_tell": 116}, "mean_difference": -0.000609, "mean_absolute_difference_as_percent_of_the_mean_size": 0.2, "mean_absolute_difference_in_changes_between_members_as_percent_of_their_mean_size": 0.5}, "PBE0 against r²SCAN": {"on_each_member's_sign": {"agree": 69, "disagree": 0}, "on_each_pair's_order": {"agree": 2233, "disagree": 0, "too_close_to_tell": 113}, "mean_difference": 1.45e-05, "mean_absolute_difference_as_percent_of_the_mean_size": 0.0, "mean_absolute_difference_in_changes_between_members_as_percent_of_their_mean_size": 0.1}, "ωB97M-V against r²SCAN": {"on_each_member's_sign": {"agree": 69, "disagree": 0}, "on_each_pair's_order": {"agree": 2233, "disagree": 0, "too_close_to_tell": 113}, "mean_difference": 0.000116, "mean_absolute_difference_as_percent_of_the_mean_size": 0.0, "mean_absolute_difference_in_changes_between_members_as_percent_of_their_mean_size": 0.2}, "MP2 against r²SCAN": {"on_each_member's_sign": {"agree": 69, "disagree": 0}, "on_each_pair's_order": {"agree": 2231, "disagree": 0, "too_close_to_tell": 115}, "mean_difference": 5.8e-05, "mean_absolute_difference_as_percent_of_the_mean_size": 0.0, "mean_absolute_difference_in_changes_between_members_as_percent_of_their_mean_size": 0.2}, "CCSD(T) against r²SCAN": {"on_each_member's_sign": {"agree": 69, "disagree": 0}, "on_each_pair's_order": {"agree": 2229, "disagree": 0, "too_close_to_tell": 117}, "mean_difference": 0.000174, "mean_absolute_difference_as_percent_of_the_mean_size": 0.1, "mean_absolute_difference_in_changes_between_members_as_percent_of_their_mean_size": 0.3}, "Hartree–Fock against r²SCAN": {"on_each_member's_sign": {"agree": 69, "disagree": 0}, "on_each_pair's_order": {"agree": 2228, "disagree": 0, "too_close_to_tell": 118}, "mean_difference": 0.000623, "mean_absolute_difference_as_percent_of_the_mean_size": 0.2, "mean_absolute_difference_in_changes_between_members_as_percent_of_their_mean_size": 0.6}}}]}